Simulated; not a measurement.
{"formula": "Y4GaTe2S", "space_group": "P2/m", "property": "Bader charges", "method": {"name": "r²SCAN+rVV10, with Bader's analysis of the density", "program": "our DFT code", "known_error": "In our tests on over 100 crystals, our DFT code's and VASP's mean charges of an element differed by 0.01 e in the median, and by about 0.3 e at most, in perchlorates, where our DFT code's match a calculation with all the electrons."}, "notes": ["A Bader charge is not an oxidation state: in a salt it's usually smaller, and in an alloy it also counts how the atoms share the space.", "Our own script averages the atoms' charges, and gives any maximum of the density on a bond between two like atoms of a non-metal or metalloid to those atoms.", "Electrons between the atoms, as in an electride, count as an atom's unless the density has a maximum there.", "The values leave out spin–orbit coupling."], "structure": {"cell": {"a": 7.2, "b": 4.14, "c": 7.432, "beta": 108.81}, "sites": [["Y", "2m", 0.2579, 0, 0.7843], ["Y", "2n", 0.2383, 0.5, 0.2216], ["Ga", "1a", 0, 0, 0], ["Te", "1f", 0, 0.5, 0.5], ["Te", "1g", 0.5, 0, 0.5], ["S", "1e", 0.5, 0.5, 0]], "relaxed_in": "r²SCAN+rVV10", "starting_structure": "a calculated one from the Alexandria database"}, "values": {"mean_charges_e": {"Y": 1.68, "Ga": -2.17, "Te": -1.44, "S": -1.65}, "mean_basin_volumes_Å3": {"Y": 16.7, "Ga": 34.4, "Te": 39.5, "S": 29.5}}, "ground_state": {"method": "r²SCAN+rVV10", "program": "our DFT code", "energy_above_hull_meV_per_atom": 24, "magnetic_order": "none"}, "run_times": {"this_property": ["Our DFT code, r²SCAN+rVV10 single point with Bader charges (8 atoms, 420 k-points): 16 s on 16 vCPUs (AMD EPYC)."]}}